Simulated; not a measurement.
{"formula": "Cs2KAlF6", "space_group": "Fm-3m", "property": "electric field gradients and quadrupole couplings", "method": {"name": "r²SCAN", "program": "dft", "known_error": "In our tests on 74 crystals, 83 quadrupole couplings of various elements lay typically 10% from the measured ones, and within 25% four times in five, though small ones can be far off."}, "notes": ["The gradients are for atoms at rest. Vzz is the tensor's principal value of largest size.", "The remaining notes are on the crystal's structure and ground state.", "The gap of a halide in r²SCAN is typically 25 to 35% too narrow, by our tests."], "structure": {"cell": {"a": 8.865}, "sites": [["Cs", "8c", 0.25, 0.25, 0.25], ["K", "4a", 0, 0, 0], ["Al", "4b", 0.5, 0.5, 0.5], ["F", "24e", 0.294, 0, 0]], "relaxed_in": "r²SCAN", "starting_structure": "a calculated one from the Materials Project"}, "values": {"sites": {"Cs": {"Vzz_1e21_V_per_m2": 0.0}, "K": {"Vzz_1e21_V_per_m2": 0.0}, "Al": {"Vzz_1e21_V_per_m2": 0.0}, "F": {"Vzz_1e21_V_per_m2": 6.03, "asymmetry": 0.0, "Vzz_axis": "along ⟨100⟩ (towards a neighbouring Al)"}}}, "ground_state": {"method": "r²SCAN", "program": "dft", "energy_above_hull_meV_per_atom": 0, "magnetic_order": "none"}, "notes_on_the_results": {"notes": ["Among the atoms of F, Vzz lies along 3 different directions.", "By Löwdin's projections, F's p orbital along the axis of Vzz holds 1.86 electrons, and the two across it 1.91 each on average. These counts move charge from anions to cations, so they compare only between sites with like neighbours, and to about 0.03 electron. In our tests an imbalance of under 0.2 electron followed the gradient poorly."]}, "run_times": {"this_property": ["r²SCAN single point with electric field gradients (10 atoms, 6×6×6 k-mesh): 7 s on 4 vCPUs (Intel Xeon).", "r²SCAN single point (10 atoms, 6×6×6 k-mesh): 7 s on 4 vCPUs (Intel Xeon).", "Together these used 56 vCPU-seconds."]}}